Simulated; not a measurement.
{"formula": "PbSO4", "space_group": "Pnma", "property": "Bader charges", "method": {"name": "r²SCAN, with Bader's analysis of the density", "program": "our DFT code", "known_error": "In our tests on over 100 crystals, our DFT code's and VASP's mean charges of an element differed by 0.01 e in the median, and by about 0.3 e at most, in perchlorates, where our DFT code's match a calculation with all the electrons."}, "notes": ["A Bader charge is not an oxidation state: in a salt it's usually smaller, and in an alloy it also counts how the atoms share the space.", "Our own script averages the atoms' charges, and gives any maximum of the density on a bond between two like atoms of a non-metal or metalloid to those atoms.", "The values leave out spin–orbit coupling.", "The remaining notes are on the crystal's structure and ground state.", "The gap in r²SCAN is typically 20 to 30% too narrow, by our tests.", "With spin–orbit coupling a gap in r²SCAN is usually too narrow, so it needn't be nearer the real one than the gap without."], "caution": "The crystal's structure or ground state is in some doubt; see the notes after the results.", "values": {"mean_charges_e": {"Pb": 1.6, "S": 4.06, "O": -1.41}, "mean_basin_volumes_Å3": {"Pb": 21.4, "S": 3.5, "O": 15.6}}, "structure": {"cell": {"a": 14.189, "b": 5.238, "c": 4.716}, "sites": [["Pb", "4c", 0.1005, 0.25, 0.2044], ["S", "4c", 0.3651, 0.25, 0.1637], ["O", "4c", 0.27, 0.25, 0.2838], ["O", "4c", 0.3646, 0.25, 0.8505], ["O", "8d", 0.0817, 0.5188, 0.76]], "relaxed_in": "r²SCAN", "starting_structure": "a calculated one from the Materials Project"}, "ground_state": {"method": "r²SCAN", "program": "our DFT code", "energy_above_hull_meV_per_atom": 33, "magnetic_order": "none"}, "notes_on_the_results": {"notes": ["The remaining notes are on the crystal's structure and ground state.", "The crystal's relaxation moved far from the starting structure.", "The crystal lies 33 meV per atom above another structure of this formula, a measured one (COD 9015524) in space group Pnma too but with its atoms arranged differently."]}, "run_times": {"this_property": ["Our DFT code, r²SCAN single point with Bader charges (24 atoms, 120 k-points): 16 s on 16 vCPUs (AMD EPYC)."]}}